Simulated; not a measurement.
{"series": "ZrO2 with 2 X on cation sites and 1 anion vacancy, in a cell of 32 formula units, as a (111) film at +3% strain", "what_changes": "the element X", "about": "These values are gathered from the members' own records, and the series may have further members that aren't given here. A pair of members is compared in the methods that have both. The methods disagree on it if two put it in opposite orders, each by more than any stated margin, and it's otherwise too close to tell if one is within that margin. Signs are counted likewise. A percentage is null where the mean size is within the margin. Agreement between methods doesn't show that they're right.", "quantities": [{"quantity": "the monoclinic (P2₁/c) phase's energy over that of the polar phase in the film's named orientation, in meV per formula unit", "methods_and_checks": ["DFT, from structures that the learned potential PET-MAD proposed. Each semilocal functional has its own relaxations, and any other method is a single point on those of r²SCAN+rVV10. A film is a bulk cell, strained from its own composition's stress-free polar phase. This phase takes its lowest orientation on that plane in r²SCAN+rVV10, while the polar one that it's set against isn't turned. The other methods mostly keep that orientation, which needn't be their lowest. The nearest checks against measurements follow, for r²SCAN+rVV10. The tetragonal phase's energy over the monoclinic's at 0 K, against the heats of that change in hot HfO2 and ZrO2: 28% too high on 2 values (mark 30%); the change is 98% off. This missed our marks. Whether the dopants with which one lab found a high remanent polarisation (Y, La, Sr, Ba, Nd, Sm and Er) favour polar over monoclinic HfO2, at 6.25%, more than those with a low one (Al, Ga, In, Mg, Co and Ni): 42 of 42 pairs go the right way. This met our marks. The order within either group wasn't tested. Which way HfO2's phases move with more Y, Sr, Ba, Mg or Ce, against experiment: 5 of 6 go the right way. This met our marks. The wrong one is Mg's."], "members": [{"member": "Al", "note": "No value, as the polar phase distorted past our own limits for counting it as that phase, or changed its variant."}, {"member": "Y", "note": "No value, as the polar phase relaxed to a structure nearer to the tetragonal phase."}, {"member": "La", "note": "No value, as the polar phase distorted past our own limits for counting it as that phase, or changed its variant."}, {"member": "Gd", "note": "No value, as the polar phase relaxed to a structure nearer to the tetragonal phase."}, {"member": "Ga", "note": "The polar phase isn't kept in r²SCAN, PBEsol and LDA. Its own record lists a doubt. The cell that is listed as the polar phase is strongly distorted, and lies 27% of the way to the monoclinic phase.", "r²SCAN+rVV10": -16.6, "HSE06": -18.5}, {"member": "Sc", "note": "Its own record lists a doubt. The cell that is listed as the polar phase is strongly distorted, and lies 27% of the way to the tetragonal phase.", "r²SCAN+rVV10": -35.8, "r²SCAN": -38.7, "PBEsol": -43.4, "LDA": -38.4, "HSE06": -40.0}], "agreement": {"margin": 2.0, "all methods": {"on_each_member's_sign": {"agree": 2, "disagree": 0}, "on_each_pair's_order": {"agree": 1, "disagree": 0}}, "HSE06 against r²SCAN+rVV10": {"on_each_member's_sign": {"agree": 2, "disagree": 0}, "on_each_pair's_order": {"agree": 1, "disagree": 0}, "mean_difference": -3.05, "mean_absolute_difference_as_percent_of_the_mean_size": 11.6, "mean_absolute_difference_in_changes_between_members_as_percent_of_their_mean_size": 12.0}}}, {"quantity": "the tetragonal (P4₂/nmc) phase's energy over that of the polar phase in the film's named orientation, in meV per formula unit", "methods_and_checks": ["DFT, from structures that the learned potential PET-MAD proposed. Each semilocal functional has its own relaxations, and any other method is a single point on those of r²SCAN+rVV10. A film is a bulk cell, strained from its own composition's stress-free polar phase. This phase takes its lowest orientation on that plane in r²SCAN+rVV10, while the polar one that it's set against isn't turned. The other methods mostly keep that orientation, which needn't be their lowest. The nearest checks against measurements follow, for r²SCAN+rVV10. The tetragonal phase's energy over the monoclinic's at 0 K, against the heats of that change in hot HfO2 and ZrO2: 28% too high on 2 values (mark 30%); the change is 98% off. This missed our marks. Whether the dopants with which one lab found a high remanent polarisation (Y, La, Sr, Ba, Nd, Sm and Er) favour polar over monoclinic HfO2, at 6.25%, more than those with a low one (Al, Ga, In, Mg, Co and Ni): 42 of 42 pairs go the right way. This met our marks. The order within either group wasn't tested. Which way HfO2's phases move with more Y, Sr, Ba, Mg or Ce, against experiment: 5 of 6 go the right way. This met our marks. The wrong one is Mg's."], "members": [{"member": "Al", "note": "No value, as the polar phase distorted past our own limits for counting it as that phase, or changed its variant."}, {"member": "Y", "note": "No value, as the polar phase relaxed to a structure nearer to the tetragonal phase."}, {"member": "La", "note": "No value, as the polar phase distorted past our own limits for counting it as that phase, or changed its variant."}, {"member": "Gd", "note": "No value, as the polar phase relaxed to a structure nearer to the tetragonal phase."}, {"member": "Ga", "note": "The polar phase isn't kept in r²SCAN, PBEsol and LDA. Its own record lists a doubt. The cell that is listed as the polar phase is strongly distorted, and lies 27% of the way to the monoclinic phase. The cell that is listed as tetragonal is so only on average. It has distorted with the cell's own period, and only 53% of the Hf and Zr that could have eight bonds keep them. An undistorted tetragonal phase would lie higher.", "r²SCAN+rVV10": -6.2, "HSE06": -3.2}, {"member": "Sc", "note": "Its own record lists a doubt. The cell that is listed as the polar phase is strongly distorted, and lies 27% of the way to the tetragonal phase. The cell that is listed as tetragonal is so only on average. It has distorted with the cell's own period, and only 30% of the Hf and Zr that could have eight bonds keep them. An undistorted tetragonal phase would lie higher.", "r²SCAN+rVV10": -9.7, "r²SCAN": -9.1, "PBEsol": -13.3, "LDA": -18.2, "HSE06": -10.8}], "agreement": {"margin": 2.0, "all methods": {"on_each_member's_sign": {"agree": 2, "disagree": 0}, "on_each_pair's_order": {"agree": 1, "disagree": 0}}, "HSE06 against r²SCAN+rVV10": {"on_each_member's_sign": {"agree": 2, "disagree": 0}, "on_each_pair's_order": {"agree": 1, "disagree": 0}, "mean_difference": 0.95, "mean_absolute_difference_as_percent_of_the_mean_size": 25.8, "mean_absolute_difference_in_changes_between_members_as_percent_of_their_mean_size": 117.1}}}, {"quantity": "the best-oriented polar phase's energy over that of the polar phase in the film's named orientation, in meV per formula unit", "methods_and_checks": ["DFT, from structures that the learned potential PET-MAD proposed. Each semilocal functional has its own relaxations, and any other method is a single point on those of r²SCAN+rVV10. A film is a bulk cell, strained from its own composition's stress-free polar phase. This phase takes its lowest orientation on that plane in r²SCAN+rVV10, while the polar one that it's set against isn't turned. The other methods mostly keep that orientation, which needn't be their lowest. The nearest checks against measurements follow, for r²SCAN+rVV10. The tetragonal phase's energy over the monoclinic's at 0 K, against the heats of that change in hot HfO2 and ZrO2: 28% too high on 2 values (mark 30%); the change is 98% off. This missed our marks. Whether the dopants with which one lab found a high remanent polarisation (Y, La, Sr, Ba, Nd, Sm and Er) favour polar over monoclinic HfO2, at 6.25%, more than those with a low one (Al, Ga, In, Mg, Co and Ni): 42 of 42 pairs go the right way. This met our marks. The order within either group wasn't tested. Which way HfO2's phases move with more Y, Sr, Ba, Mg or Ce, against experiment: 5 of 6 go the right way. This met our marks. The wrong one is Mg's."]}, {"quantity": "the polar phase's gap, in eV", "methods_and_checks": ["DFT, from structures that the learned potential PET-MAD proposed. Each semilocal functional has its own relaxations, and any other method is a single point on those of r²SCAN+rVV10. A film is a bulk cell, strained from its own composition's stress-free polar phase. The gap counts a defect's level. The nearest checks against measurements follow. The HSE06 gap, against a film of Hf0.5Zr0.5O2: 6% too high on 1 value (mark 10%). This met our marks."], "members": [{"member": "Al", "note": "No value, as the polar phase distorted past our own limits for counting it as that phase, or changed its variant."}, {"member": "Y", "note": "No value, as the polar phase relaxed to a structure nearer to the tetragonal phase."}, {"member": "La", "note": "No value, as the polar phase distorted past our own limits for counting it as that phase, or changed its variant."}, {"member": "Gd", "note": "No value, as the polar phase relaxed to a structure nearer to the tetragonal phase."}, {"member": "Ga", "note": "The polar phase isn't kept in r²SCAN, PBEsol and LDA. Its own record lists a doubt. The cell that is listed as the polar phase is strongly distorted, and lies 27% of the way to the monoclinic phase.", "r²SCAN+rVV10": 3.99, "HSE06": 5.12}, {"member": "Sc", "note": "Its own record lists a doubt. The cell that is listed as the polar phase is strongly distorted, and lies 27% of the way to the tetragonal phase.", "r²SCAN+rVV10": 3.94, "r²SCAN": 4.03, "PBEsol": 3.56, "LDA": 3.52, "HSE06": 5.07}], "agreement": {"margin": 0.03, "all methods": {"on_each_member's_sign": {"agree": 2, "disagree": 0}, "on_each_pair's_order": {"agree": 1, "disagree": 0}}, "HSE06 against r²SCAN+rVV10": {"on_each_member's_sign": {"agree": 2, "disagree": 0}, "on_each_pair's_order": {"agree": 1, "disagree": 0}, "mean_difference": 1.13, "mean_absolute_difference_as_percent_of_the_mean_size": 28.5, "mean_absolute_difference_in_changes_between_members_as_percent_of_their_mean_size": 0.0}}}]}